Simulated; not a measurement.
{"formula": "HfTi8", "space_group": "I4/mmm", "property": "electric field gradients and quadrupole couplings", "method": {"name": "r²SCAN", "program": "dft", "known_error": "In our tests on 74 crystals, 83 quadrupole couplings of various elements lay typically 10% from the measured ones, and within 25% four times in five, though small ones can be far off."}, "notes": ["The gradients are for atoms at rest. Vzz is the tensor's principal value of largest size. A coupling is the size of eQVzz/h, for the isotope's tabulated quadrupole moment Q (Stone, IAEA, INDC(NDS)-0833, 2021). A site's number counts its element's sites in the structure's order.", "Spin–orbit coupling is left out, which can move the gradients at and beside Hf. In our tests it moved some heavy elements' by next to nothing, and Bi's in Bi₂Se₃ by over half."], "caution": "Some of these results are doubtful; see the notes after them.", "values": {"sites": {"Hf": {"Vzz_1e21_V_per_m2": -1.86, "asymmetry": 0.0, "isotope": "177Hf", "quadrupole_coupling_size_MHz": 152, "highest_NQR_line_MHz": 32.5}, "Ti1": {"Vzz_1e21_V_per_m2": -0.49, "asymmetry": 0.3, "Vzz_axis": "at right angles to c", "isotope": "49Ti", "quadrupole_coupling_size_MHz": 2.92, "highest_NQR_line_MHz": 0.621}, "Ti2": {"Vzz_1e21_V_per_m2": 0.56, "asymmetry": 0.59, "Vzz_axis": "at right angles to c (along its bonds to Hf and Ti)", "isotope": "49Ti", "quadrupole_coupling_size_MHz": 3.35, "highest_NQR_line_MHz": 0.692}}}, "structure": {"cell": {"a": 8.832, "c": 4.134}, "sites": [["Hf", "2a", 0, 0, 0], ["Ti", "8h", 0.3289, 0.3289, 0], ["Ti", "8i", 0.3357, 0, 0]], "relaxed_in": "r²SCAN", "starting_structure": "a calculated one from the Alexandria database"}, "ground_state": {"method": "r²SCAN", "program": "dft", "energy_above_hull_meV_per_atom": 104, "magnetic_order": "none"}, "notes_on_the_results": {"notes": ["At Hf, a coarser mesh of k-points may change the gradient by up to a quarter, or by 0.04 × 10²¹ V/m² where it is small."]}, "run_times": {"this_property": ["r²SCAN single point with electric field gradients (9 atoms, 2,560 k-points): 15 s on 16 vCPUs (AMD EPYC).", "r²SCAN single point with electric field gradients (9 atoms, 1,215 k-points): 31 s on 4 vCPUs (AMD EPYC).", "Together these used 6.1 vCPU-minutes."]}}